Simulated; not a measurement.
{"title": "Selective deposition: a molecule's loss from a full layer of BuNH₂ [butylamine] on bare Cu(111), by H₂ [hydrogen]", "notation": "A star marks what is bound to the surface. Where an atom or a bond is called the face's, it may be the layer's.", "scope": "Only a few sorts of loss were searched, and “the by-product” is whatever leaves the layer. The co-reactant has to react within the layer. Any that splits elsewhere on the metal and diffuses in is left out. No other isomer of what leaves was searched.", "series": [{"series": "Selective deposition: a molecule's loss from a layer of BuNH₂ [butylamine] on each surface, by H₂ [hydrogen]", "what_changes": "the surface"}, {"series": "Selective deposition: a molecule's loss from a layer of each inhibitor on bare Cu(111), by H₂ [hydrogen]", "what_changes": "the inhibitor"}, {"series": "Selective deposition: a molecule's loss from a layer of BuNH₂ [butylamine] on bare Cu(111), by each co-reactant", "what_changes": "the co-reactant"}], "method": {"slab": "The slab was cut from the bulk crystal, with 4 atomic layers. The lowest 2 are held at the bulk's places. Its pattern was then repeated in a wider cell. It carries a layer of C₄H₁₀N from BuNH₂, held by N–Cu bonds (BuNH₂ → C₄H₁₀N* + ½ H₂), with 9 in the cell, or 6.1 per nm². Learned potentials proposed that packing, and it's full by our own criterion. For each sort of loss up to three molecules were tried, from the half that the potential finds better held (or the nearest pairs, for a disulfide), and the easiest is given. A weaker one may go sooner, and the last ones later. For this record DFT relaxed all but the 54 held atoms of the slab's 243 (Cu₁₀₈C₃₆H₉₀N₉), in a periodic cell of 13.08 by 13.08 Å at 120° (1.48 nm²) that is 30 Å high.", "dft": "Plane-wave PAW DFT, with a cutoff of 510 eV (around which the plane waves fade out), a 2×2 mesh of k-points shifted from Γ by 0.5 and 0.5 of a step, Gaussian smearing of 0.2 eV and a dipole correction. Each gas is one molecule in a box, at the same cutoff. Structures were converged on r²SCAN+rVV10's own forces, to 0.03 eV/Å unless a doubt says otherwise, by our optimiser, in which a learned potential only chooses the next point. Each energy is then a single point with a search for lower electronic states, magnetic ones included. The values in optB88-vdW, rev-vdW-DF2 and RPBE are such single points on r²SCAN+rVV10's structures, and not those methods' own minima or saddles. RPBE has no dispersion term, so can put a state that dispersion binds, as it does a large adsorbed molecule, far too high.", "search_for_poses": "The bound state is the lowest unreacted one that the searches for reactions met, so only places near the reacting sites were tried.", "search_for_reactions": "The sorts of reaction were chosen by rule, from the molecule's groups and the face's sites. Each was searched with the potential PET-MAD (PET-MAD-S 1.6, learned from r²SCAN without spin), with D3(BJ) added, from many docked starts at a few sites of each kind, by climbing from half-made bonds and by driving them. DFT followed the likeliest paths of the likeliest sorts, going by their tops and by how firmly their products are held. A product is its own path's, and a lower one may lie at another site. A saddle has a negative curvature in DFT, and was followed down on both sides. No barrier was searched for between the gas, the bound state and a path's own start. A lower path, or another reaction altogether, may exist.", "warnings": "The optimiser's points go through the program's interface for dynamics, which can warn of a trajectory's energy whenever the search jumps to an unrelated structure. A real change of electronic state at a given structure shows against its single point, and is then listed as a doubt.", "states": "All of these are r²SCAN+rVV10's, unless a key names another method. An atom's number is its place in the cell, and a bonded neighbour is any atom within about 1.3 times the sum of the covalent radii, which at a saddle can be a mere contact. Energies count from the surface before the step, with any arriving gas far away. An imaginary wavenumber is from DFT's curvature along a direction that the optimiser's model gave, so its size is a lower limit. Where a molecule has no bound empty level, its LUMO is a state of its box. The dipole is the whole cell's, and is positive where its positive end is on top. Positions are those of the molecule and the atoms that hold it, with the vacuum along +z."}, "known_errors": ["This method's transition states missed our check against measurements: r²SCAN+rVV10 put 18 of 19, mostly of small molecules on silicon and metals, lower against the gas than experiments do, and was off by 0.38 eV on average (76% of their mean size, or 3.7 decades in a rate at 250 °C), and rev-vdW-DF2 by 0.30 eV (59%). A second check judged r²SCAN+rVV10's mean errors by pass marks that we fixed beforehand. Its measurements are mostly of small molecules, and its desorptions mostly of weakly bound ones, near 200 K. The 55 free-energy barriers to desorption from metals were 22% off, mostly too high, which passes, but is no better than guessing one value for all (rev-vdW-DF2 was 30% off, mostly too low, and misses). Without Au and Ag r²SCAN+rVV10's error is 32%, which would miss. The 31 on bare oxides and graphite were 18% off, which passes (rev-vdW-DF2 was 29% off, and misses). The 20 prefactors of desorption were 1.5 decades off, mostly too high, which only just passes, but is no better than guessing one value for all. The 16 free-energy barriers to a first reaction on metals were 26% off, mostly too low, which misses (rev-vdW-DF2 was 26% off, mostly too low, and misses). The 14 free-energy barriers to a layer's decomposition on metals were 51% off, mostly too high, which misses, and is no better than guessing one value for all (rev-vdW-DF2 was 50% off, and misses). The worst was four times too high, in a perfect layer that left its fragments no free site, and 3 more layers gave no value. The 10 chances that a precursor reacts at a collision were 4.2 decades off, too high in 8, which misses, and is no better than guessing one value for all (rev-vdW-DF2 was 4.0 decades off, too high in 8, and misses). About half of those references are our estimates from the dose that saturates a face, whereas the calculation is for its best site. The 12 chances that H₂ or CH₄ reacts at a collision with a metal were 1.6 decades off, too high in 12, which passes (rev-vdW-DF2 was 1.0 decades off, too high in 10, and passes). The 43 full layers' densities were 27% off, which misses. On metals the outcome was right for 42 of 43 molecules that react on heating, and 18 of 27 that leave whole, which misses. Another 5 of its slowest cases hadn't ended. No rate was checked for a precursor of Mo, Ru or Hf, on a native oxide, or for any precursor on a layer.", "Outside the rates, energies are electronic ones, extrapolated to no smearing, with no zero-point, thermal or entropy terms and no spin–orbit coupling. They hold for this slab and coverage, and the slab's size wasn't varied for this case.", "The layer is one small, perfect patch, and its neighbours' rearranging adds noise to every energy. A molecule beside a gap, a step or an earlier loss may go much sooner. One that has made further bonds to the face or to its neighbours, which this layer leaves out, may go much later.", "These are calculated steps on ideal slabs, and no forecast of whether or where a film grows, even where the methods agree. A rule that we built on such steps called 22 of 50 published cases of selective deposition rightly (44%), where always saying “no selectivity” gets 25."], "reactions": [{"sort": "the group's replacement by the co-reactant", "equation": "C₄H₁₀N* + H₂ → BuNH₂ + H*", "reacting_bonds": {"where_the_path's_search_began": "at a Cu atom bonded to nine Cu, for the first molecule that was tried", "bonds_to_form": ["H245–N143"], "bonds_to_break": ["H244–H245"], "pairs_that_the_search_drew_together": ["H244–Cu102"], "bonds_free_to_break_or_stay": ["N143–Cu98", "N143–Cu103"]}, "outcome": "One saddle was found on the path. The product has a lower form, which a learned potential found and DFT relaxed, and the way to it wasn't calculated.", "doubts": ["Some of these results are doubtful; see the notes after them."], "values": [{"quantity": "energy of the highest saddle, from the reactants apart", "eV": {"r²SCAN+rVV10": 0.69, "optB88-vdW": 0.72, "rev-vdW-DF2": 0.73, "RPBE": 1.12}, "agreement": "The slab's 3 methods with dispersion agree on the sign, and span 0.04 eV, or 6% of r²SCAN+rVV10's value. RPBE, without dispersion, has the same sign as r²SCAN+rVV10."}, {"quantity": "largest rise to a saddle on the path itself, between the two states that give it in r²SCAN+rVV10", "definition": "The energy of the saddle less that of intermediate 1. That minimum lies above the reactants apart, so the rise from the gas is larger.", "eV": {"r²SCAN+rVV10": 0.27, "optB88-vdW": 0.26, "rev-vdW-DF2": 0.25, "RPBE": 0.18}, "agreement": "The slab's 3 methods with dispersion span 0.02 eV, or 7% of r²SCAN+rVV10's value."}, {"quantity": "reaction energy with all the products on the surface, from the reactants apart", "eV": {"r²SCAN+rVV10": -0.73, "optB88-vdW": -0.56, "rev-vdW-DF2": -0.61, "RPBE": -0.42}, "agreement": "The slab's 3 methods with dispersion agree on the sign, and span 0.17 eV, or 23% of r²SCAN+rVV10's value. RPBE, without dispersion, has the same sign as r²SCAN+rVV10."}, {"quantity": "reaction energy with the by-product in the gas, from the reactants apart", "eV": {"r²SCAN+rVV10": 0.27, "optB88-vdW": 0.51, "rev-vdW-DF2": 0.19, "RPBE": -1.58}, "agreement": "The slab's 3 methods with dispersion agree on the sign, and span 0.32 eV, or 119% of r²SCAN+rVV10's value. RPBE, without dispersion, has the opposite sign to r²SCAN+rVV10."}, {"quantity": "the same, with the product in its settled form", "eV": {"r²SCAN+rVV10": 0.15, "optB88-vdW": 0.43, "rev-vdW-DF2": 0.11, "RPBE": -1.69}, "agreement": "The slab's 3 methods with dispersion agree on the sign, and span 0.32 eV, or 213% of r²SCAN+rVV10's value. RPBE, without dispersion, has the opposite sign to r²SCAN+rVV10."}, {"quantity": "desorption energy of the by-product, which includes the surface's relaxation afterwards, with no barrier searched for", "eV": {"r²SCAN+rVV10": 1.0, "optB88-vdW": 1.06, "rev-vdW-DF2": 0.8, "RPBE": -1.17}, "agreement": "The slab's 3 methods with dispersion agree on the sign, and span 0.26 eV, or 26% of r²SCAN+rVV10's value. RPBE, without dispersion, has the opposite sign to r²SCAN+rVV10."}], "notes": ["Where two minima follow each other on the path, the saddle between them wasn't located. They can differ in conformation or in bonding."], "states": [{"state": "the path's start", "is": "a minimum", "energy_eV": 0.43, "lengths_Å": {"H245–N143": 2.89, "H244–H245": 0.75, "H244–Cu102": 3.91, "N143–Cu98": 1.96, "N143–Cu103": 2.05}}, {"state": "intermediate 1", "is": "a minimum", "energy_eV": 0.43, "lengths_Å": {"H245–N143": 2.37, "H244–H245": 0.75, "H244–Cu102": 4.61, "N143–Cu98": 1.96, "N143–Cu103": 2.05}, "bonded_neighbours_Å": {"Cu98": "N143 1.96, 9 Cu at 2.50 to 2.58", "Cu102": "9 Cu at 2.39 to 2.57", "Cu103": "N143 2.05, 9 Cu at 2.49 to 2.63", "N143": "H153 1.01, C142 1.47, Cu98 1.96, Cu103 2.05", "H244": "H245 0.75", "H245": "H244 0.75"}, "bader_charges_e": {"Cu98": 0.19, "Cu102": 0.05, "Cu103": 0.18, "N143": -1.14, "H244": -0.05, "H245": 0.03}, "work_function_eV": 3.04, "dipole_e_Å": 1.56}, {"state": "the saddle", "is": "a saddle", "energy_eV": 0.69, "lengths_Å": {"H245–N143": 2.34, "H244–H245": 0.76, "H244–Cu102": 3.75, "N143–Cu98": 1.89, "N143–Cu103": 2.77}, "angles_deg": {"H244–H245–N143": 120, "Cu98–N143–H245": 114, "Cu103–N143–H245": 50}, "imaginary_wavenumber_per_cm": 98, "bonded_neighbours_Å": {"Cu98": "N143 1.89, 9 Cu at 2.47 to 2.57", "Cu102": "9 Cu at 2.44 to 2.58", "Cu103": "9 Cu at 2.47 to 2.57", "N143": "H153 1.02, C142 1.45, Cu98 1.89", "H244": "H245 0.76", "H245": "H244 0.76"}, "bader_charges_e": {"Cu98": 0.21, "Cu102": 0.1, "Cu103": 0.1, "N143": -1.13, "H244": -0.04, "H245": 0.02}, "work_function_eV": 3.1, "dipole_e_Å": 1.51}, {"state": "the path's end", "is": "a minimum", "energy_eV": -0.73, "lengths_Å": {"H245–N143": 1.02, "H244–H245": 1.98, "H244–Cu102": 1.74, "N143–Cu98": 2.09, "N143–Cu103": 3.22}, "bonded_neighbours_Å": {"Cu98": "N143 2.09, 9 Cu at 2.45 to 2.59", "Cu102": "H244 1.74, 9 Cu at 2.42 to 2.59", "Cu103": "H244 1.70, 9 Cu at 2.46 to 2.58", "N143": "H153 1.02, H245 1.02, C142 1.47, Cu98 2.09", "H244": "Cu103 1.70, Cu106 1.73, Cu102 1.74", "H245": "N143 1.02"}, "bader_charges_e": {"Cu98": 0.16, "Cu102": 0.11, "Cu103": 0.07, "N143": -1.07, "H244": -0.33, "H245": 0.38}, "work_function_eV": 2.87, "dipole_e_Å": 1.7, "other_bonds_since_the_reactants": "Cu103–H244 and Cu106–H244 formed"}, {"state": "the surface after the step", "is": "a minimum", "lengths_Å": {"H244–Cu102": 1.71}, "bonded_neighbours_Å": {"Cu98": "9 Cu at 2.43 to 2.53", "Cu102": "H244 1.71, 9 Cu at 2.45 to 2.58", "Cu103": "H244 1.67, 9 Cu at 2.44 to 2.54", "H244": "Cu103 1.67, Cu102 1.71, Cu106 1.76"}, "bader_charges_e": {"Cu98": -0.04, "Cu102": 0.12, "Cu103": 0.07, "H244": -0.3}, "work_function_eV": 3.12, "dipole_e_Å": 1.5, "other_bonds_since_the_reactants": "Cu103–H244 and Cu106–H244 formed"}, {"state": "the leaving gas", "is": "a molecule of C₄H₁₁N", "lengths_Å": {"H245–N143": 1.01}, "bonded_neighbours_Å": {"N143": "H153 1.01, H245 1.01, C142 1.46", "H245": "N143 1.01"}, "bader_charges_e": {"N143": -1.04, "H245": 0.34}, "homo_lumo_gap_eV": {"r²SCAN+rVV10": 5.52}}, {"state": "the settled product", "bonded_neighbours_Å": {"Cu98": "H244 1.74, 9 Cu at 2.43 to 2.56", "Cu102": "9 Cu at 2.42 to 2.54", "Cu103": "H244 1.74, 9 Cu at 2.43 to 2.56", "H244": "Cu83 1.73, Cu103 1.74, Cu98 1.74"}, "bader_charges_e": {"Cu98": 0.07, "Cu102": 0.03, "Cu103": 0.07, "H244": -0.32}, "work_function_eV": 3.1, "dipole_e_Å": 1.51}], "positions_Å": {"the saddle": "Cu98 9.44 1.30 12.18; Cu102 9.49 -1.22 12.11; Cu103 11.65 -0.01 12.15; C139 10.59 0.81 18.86; C140 10.79 1.50 17.52; C141 10.16 0.74 16.36; C142 10.28 1.43 15.01; N143 9.65 0.67 13.95; H144 9.53 0.69 19.08; H145 11.04 -0.19 18.85; H146 11.05 1.37 19.68; H147 10.36 2.51 17.56; H148 11.86 1.65 17.32; H149 9.10 0.56 16.57; H150 10.62 -0.26 16.29; H151 9.87 2.45 15.09; H152 11.35 1.57 14.77; H153 8.84 0.18 14.33; H244 12.25 -0.23 14.44; H245 11.60 -0.58 14.27", "the surface after the step": "Cu98 9.45 1.29 12.10; Cu102 9.50 -1.19 12.11; Cu103 11.63 0.01 12.14; Cu106 11.64 -2.50 12.34; H244 10.88 -1.12 13.12"}, "notes_on_the_results": {"doubts": ["Its top has no imaginary vibration among the atoms that were moved, so it's very flat, or needs more of the face to move.", "The path's start lies 0.43 eV above the reactants apart. No path up to it was converged, so a higher saddle may lie there.", "At the saddle none of the step's own bonds is clearly forming or breaking: each is either well beyond a bond's length or little changed by the unstable mode, in which H244 moves most. So it's either a very loose saddle or that of another motion on the way, such as a group's turning. Values that rest on it are this path's, and a better path may lie lower."]}}], "rates": {"about": "Rates are by transition-state theory, from each named method's energies on r²SCAN+rVV10's structures, with a value for each temperature. The spread is the range of the methods' logarithms. rev-vdW-DF2 and optB88-vdW are close kin, so their agreement shows little. Gases are ideal, with their translation, rigid rotation, symmetry number and spin. Calculated vibrations are r²SCAN+rVV10's harmonic ones, of the whole molecule and of the surface's light atoms that it engages. A small imaginary one counts as real, and any under 50 cm⁻¹ is raised to that. Estimated vibrations come from a rule of ours, which turns a gas's rigid motions into soft vibrations and is fitted to calculated ones, so their prefactors are only typical ones. On 919 calculated states, most of them outside that fit, it misses the free energy's thermal part by 12% on average (about 13-fold in a rate at 280 °C), and by far more with bulky ligands, so it's shifted to match a like calculated state where there is one. Every site is taken to cover 0.2 nm², to match the calculated one, to ignore its neighbours and to trap each molecule that strikes it while it's empty. Desorption follows from that by detailed balance. “At once” marks a constant over kT/h, about 10¹³ s⁻¹, where this theory fails and no spread is given. A reaction's rate is how fast an unreacted site is converted for good, if that were its only reaction. A layer's group that leaves as a molecule counts as lost only once it's in the gas. The rate includes the wait for a molecule, so it can't exceed the collisions, and methods that all reach that limit may still differ on the barrier. Tunnelling, other conformers and a weakly bound molecule's free gliding are left out, so the spread isn't the whole error. These are single steps on an ideal face, and not rates of growth. An estimate of a top's vibrations is raised by 0.07 eV at 500 K, which is the median excess of the calculated ones in like losses.", "celsius": [150, 250, 350, 450], "gas_pressure_Pa": 10, "log10_collisions_with_a_site_per_second": [5.3, 5.2, 5.2, 5.1], "reactions": [{"equation": "C₄H₁₀N* + H₂ → BuNH₂ + H*", "vibrations": "calculated and estimated", "log10_reverse_rate_constant_per_second": {"r²SCAN+rVV10": [-2.9, 0.3, 2.4, 4.1], "rev-vdW-DF2": [-1.8, 1.1, 3.2, 4.7], "optB88-vdW": [-1.1, 1.7, 3.7, 5.1], "spread": [1.8, 1.4, 1.3, 1.0]}, "desorption_of_its_by_product": {"log10_prefactor_per_second_at_250_C": 18.3, "arrhenius_activation_energy_eV_at_250_C": {"r²SCAN+rVV10": 0.88, "rev-vdW-DF2": 0.68, "optB88-vdW": 0.95}, "log10_rate_constant_per_second": {"r²SCAN+rVV10": [7.8, 9.9, 11.2, 12.2], "rev-vdW-DF2": [10.2, 11.8, 12.8, "at once"], "optB88-vdW": [7.0, 9.2, 10.7, 11.7], "spread": [3.2, 2.6, 2.1, null]}}, "log10_chance_that_a_colliding_molecule_reacts_before_it_leaves": {"r²SCAN+rVV10": [-12.0, -10.0, -8.7, -7.7], "rev-vdW-DF2": [-12.4, -10.4, -9.0, -7.9], "optB88-vdW": [-12.3, -10.3, -8.9, -7.9], "spread": [0.4, 0.4, 0.3, 0.2]}, "log10_rate_per_site_per_second": {"r²SCAN+rVV10": [-6.7, -4.8, -3.5, -2.6], "rev-vdW-DF2": [-7.1, -5.2, -3.8, -2.8], "optB88-vdW": [-7.0, -5.1, -3.7, -2.7], "spread": [0.4, 0.4, 0.3, 0.2]}}]}, "notes_on_the_results": {"doubts": ["No bound state of the whole molecule was found."]}, "run_times": ["r²SCAN+rVV10 relaxation, with the learned potential PET-MAD choosing the steps, 6 runs (229 to 245 atoms): 230 to 460 s each on 16 vCPUs (AMD EPYC, Intel Xeon).", "r²SCAN+rVV10 single point, with a search for lower electronic states, 10 runs (229 to 245 atoms): 1,170 to 1,569 s each on 16 vCPUs (AMD EPYC).", "r²SCAN+rVV10 relaxation of a molecule in the DFT code, with the learned potential PET-MAD choosing the steps, 2 runs (2 to 16 atoms): 15 to 56 s each on 8 vCPUs (AMD EPYC, Intel Xeon).", "r²SCAN+rVV10 single point of a molecule in the DFT code, with a search for lower electronic states, 2 runs (2 to 16 atoms): 15 to 66 s each on 8 vCPUs (AMD EPYC, Intel Xeon).", "search for the step's paths with the learned potential PET-MAD and D3(BJ) (245 atoms): 3,291 s on 32 vCPUs (Intel Xeon).", "r²SCAN+rVV10 search for saddles and their ends in the DFT code, with the learned potential PET-MAD choosing the steps (245 atoms): 11,477 s on 16 vCPUs (AMD EPYC).", "anneals by molecular dynamics, and relaxations with a learned potential, and not DFT (229 atoms): 36 s on one shared H100.", "rev-vdW-DF2 single point, with a search for lower electronic states, 2 runs (229 to 243 atoms): 709 to 1,297 s each on 16 vCPUs (AMD EPYC, Intel Xeon).", "optB88-vdW single point, with a search for lower electronic states, 2 runs (229 to 243 atoms): 751 to 2,902 s each on 16 vCPUs (AMD EPYC, Intel Xeon).", "RPBE single point, with a search for lower electronic states, 2 runs (229 to 243 atoms): 721 to 858 s each on 16 vCPUs (AMD EPYC).", "rev-vdW-DF2 single point of a molecule in the DFT code, with a search for lower electronic states, 2 runs (2 to 16 atoms): 9 to 17 s each on 8 vCPUs (AMD EPYC).", "optB88-vdW single point of a molecule in the DFT code, with a search for lower electronic states, 2 runs (2 to 16 atoms): 10 to 17 s each on 8 vCPUs (AMD EPYC).", "RPBE single point of a molecule in the DFT code, with a search for lower electronic states, 2 runs (2 to 16 atoms): 5 to 10 s each on 8 vCPUs (AMD EPYC).", "rev-vdW-DF2 single points on 4 structures in the DFT code, with a search for lower electronic states (245 atoms): 3,882 s on 16 vCPUs (AMD EPYC).", "optB88-vdW single points on 4 structures in the DFT code, with a search for lower electronic states (245 atoms): 8,559 s on 16 vCPUs (Intel Xeon).", "RPBE single points on 4 structures in the DFT code, with a search for lower electronic states (245 atoms): 3,121 s on 16 vCPUs (AMD EPYC).", "r²SCAN+rVV10 force constants by finite differences in the DFT code, 9 runs (229 to 245 atoms): 736 to 10,219 s each on 16 vCPUs (AMD EPYC, Intel Xeon).", "r²SCAN+rVV10 force constants by finite differences in the DFT code, 2 runs (2 to 16 atoms): 29 to 487 s each on 8 vCPUs (AMD EPYC)."]}